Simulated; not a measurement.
{"formula": "Yb2AmTaO6", "space_group": "P2_1/c", "property": "relaxed structure and formation energy", "method": {"name": "r²SCAN", "program": "dft", "known_error": "On compounds of Pa to Cm in our tests, with or without rVV10, it missed over 50 measured formation enthalpies by 0.07 to 0.08 eV per atom and 147 volumes by 2.2% on average."}, "notes": ["DFT took every step of the relaxation. No distortion of lower symmetry was looked for, except any that an order of spins or orbitals brings, so the crystal may be unstable against one.", "The values with spin–orbit coupling rest on a further run, with no atom moved and the spins started along c. All the others leave it out. With Pa to Cm we haven't tested the coupling's effect on the formation energy against measurement, and it can differ much between functionals and between programs.", "The hull is built from a list of measured and predicted phases of these elements, in the same method. Most of those were relaxed by a learned potential and then loosely by DFT, which in a few left the potential's cell as it was.", "In our tests the cohesive energies of 22 transition metals missed by 0.4 eV per atom on average, and a compound carries its elements' errors in proportion.", "In our tests the cohesive energies of Th to Cm missed by up to 1 eV per atom.", "The density takes Am's mass number as 243.", "A label such as O1 counts that element's sites, in the structure's order.", "Nearly all the compounds of Am from which the hull is built are copies of like elements' compounds, so a missing competing phase is likelier than usual.", "r²SCAN binds trivalent Yb too weakly, by about 0.6 eV for each Yb atom beyond its usual error, and divalent YbCl₂ by 0.4, in our tests against measurement. It also puts Yb's filled 4f levels too high, which narrows the gap of a compound of divalent Yb or closes it.", "A partly filled 5f shell has several states in r²SCAN, and a calculation can end in one that is up to 0.1 eV per atom above the lowest, with another gap and another ranking of the magnetic orders. In our tests against measurement, r²SCAN bound trivalent americium too weakly, by about 0.8 eV for each Am atom, and tetravalent by 0.4. So it can make americium divalent where it really isn't.", "The moments on americium are the spins alone, without the orbital moment. In trivalent americium, the usual kind, the orbital moment cancels the spin, so americium may really have no moment.", "Americium has no stable isotope, so this crystal is radioactive.", "r²SCAN can give a metal moments that are too large, or that the real one lacks, and can choose the wrong order."], "caution": "Some of these results are doubtful; see the notes after them.", "values": {"formation_energy_eV_per_atom": -3.279, "energy_above_hull_meV_per_atom": 90, "cohesive_energy_eV_per_atom": 6.41, "band_gap_eV": 0.0, "states_at_fermi_level_per_eV_per_atom": 0.86, "unenhanced_sommerfeld_coefficient_mJ_per_K2_per_mol_of_atoms": 2.02, "density_g_per_cm3": 10.49, "volume_Å3_per_atom": 13.71, "magnetic_order": "ferromagnetic", "kind_of_order_is_decided_in_this_method": true, "net_moment_μB_per_formula_unit": 6.0, "formation_energy_with_spin_orbit_eV_per_atom": -3.285, "band_gap_with_spin_orbit_eV": 0.0, "states_at_fermi_level_with_spin_orbit_per_eV_per_atom": 1.18, "dimensions_of_bonding": 3, "is_polar": false, "nearest_neighbours_Å": {"Ta–O": 1.98, "Yb–O": 2.28, "Am–O": 2.32}, "neighbours": {"Yb": "7 O (6 at 2.28 to 2.60 and 1 at 2.99 Å) [1 more O at 3.32 Å]", "Am": "6 O (2 at 2.32, 2 at 2.46 and 2 at 2.47 Å) [AmO₆ octahedron, angles 79 to 101°]", "Ta": "6 O (2 at 1.98, 2 at 2.01 and 2 at 2.03 Å) [TaO₆ octahedron]", "O1": "1 Ta at 2.01 Å, 2 Yb at 2.28 and 2.35 Å and 1 Am at 2.47 Å", "O2": "1 Ta at 1.98 Å, 3 Yb (1 at 2.28, 1 at 2.60 and 1 at 2.99 Å) and 1 Am at 2.32 Å", "O3": "1 Ta at 2.03 Å, 2 Yb at 2.32 and 2.56 Å and 1 Am at 2.46 Å"}, "shortest_distances_of_other_pairs_Å": {"Yb–Am": 3.29, "Yb–Ta": 3.37, "Yb–Yb": 3.84}, "lowest_mixture_of_other_formulas": [{"formula": "Yb3TaO6", "space_group": "R-3", "share_of_atoms": 0.5, "formation_energy_eV_per_atom": -3.46, "structure_is_by_analogy": true}, {"formula": "YbAm2TaO6", "space_group": "P2_1/c", "share_of_atoms": 0.5, "formation_energy_eV_per_atom": -3.279, "structure_is_by_analogy": true}], "energy_above_that_mixture_meV_per_atom": 90}, "structure": {"cell": {"a": 5.597, "b": 5.971, "c": 10.015, "beta": 124.95}, "sites": [["Yb", "4e", 0.2424, 0.0491, 0.7311], ["Am", "2a", 0, 0, 0], ["Ta", "2d", 0.5, 0, 0.5], ["O", "4e", 0.1482, 0.0877, 0.2791], ["O", "4e", 0.2409, 0.6636, 0.0416], ["O", "4e", 0.437, 0.2255, 0.0951]], "relaxed_in": "r²SCAN", "before_relaxation": {"source": "a guess, made by putting other elements into another crystal's structure, with its cell estimated from like compounds, by learned potentials and a fit to DFT's volumes", "space_group": "P2_1/c", "cell": {"a": 5.7, "b": 5.933, "c": 9.98, "beta": 124.64}, "sites": [["Yb", "4e", 0.2572, 0.0505, 0.7441], ["Am", "2a", 0, 0, 0], ["Ta", "2d", 0.5, 0, 0.5], ["O", "4e", 0.1525, 0.0607, 0.2731], ["O", "4e", 0.2672, 0.6747, 0.0554], ["O", "4e", 0.4056, 0.2176, 0.0737]]}}, "notes_on_the_results": {"notes": ["The states at the Fermi level are averaged over about 0.1 eV. Its bands overlap so little that this average may be what gives it most of them, so they and the Sommerfeld coefficient are only rough.", "Through its 7 O, Yb shares a face with 1 Am, edges with 3 Yb, 1 Am and 3 Ta, and corners with 4 Yb, 2 Am and 1 Ta. Through its 6 O, Am shares faces with 2 Yb, edges with 2 Yb, and corners with 4 Yb and 6 Ta. Through its 6 O, Ta shares edges with 6 Yb, and corners with 2 Yb and 6 Am.", "The formation energy is relative to fcc Yb, distorted double hcp Am (antiferromagnetic in r²SCAN, unlike the real metal), bcc Ta and O₂ molecules.", "Another structure of this formula, one built by analogy with a form of Ca₂NdTaO₆, in space group Pc, lies 71 meV per atom below the crystal. That structure has a formation energy of −3.350 eV per atom and 13.4 Å³ per atom, and is listed with 20 atoms in its primitive cell. On its own mesh of k-points, that structure's gap is 0.1 eV in r²SCAN (a full calculation may find another magnetic order, and a gap that differs by about 1 eV).", "The relaxed crystal is itself among the listed phases, one built by analogy with a form of Sr₂NdTaO₆.", "Any gap is under 0.05 eV, as the valence and conduction bands touch or nearly do. r²SCAN puts the filled 5f levels of americium too high and the empty ones too low, which can close a gap, and then makes its magnetic order unreliable.", "Spin–orbit coupling's change in the states at the Fermi level is so large that it may come from a sharp peak in the density of states, and is then unreliable.", "With an open 4f shell on Yb, the crystal may really have a gap: in our tests r²SCAN left none in NaYbS₂, to which HSE06 gave 2.2 eV."]}, "run_times": {"relaxation_and_ground_state": ["r²SCAN single point (20 atoms, 36 k-points, spin-polarised): 3.6 min on 4 vCPUs (Intel Xeon).", "r²SCAN single point, 25 runs (spin-polarised, light settings): from 60 s (20 atoms, 72 k-points) to 29 min (40 atoms, 36 k-points) on 16 vCPUs, summing to 3.8 h.", "r²SCAN single point, 5 runs (spin-polarised): from 14 min (20 atoms, 360 k-points) to 95 min (80 atoms, 32 k-points, light settings) on 32 vCPUs (Intel Xeon), summing to 3.5 h.", "r²SCAN relaxation (20 atoms, 150 k-points, spin-polarised, 11 steps): 22 min on 16 vCPUs (Intel Xeon).", "r²SCAN relaxation (20 atoms, 360 k-points, spin-polarised, 6 steps): 87 min on 32 vCPUs (Intel Xeon).", "r²SCAN single point, with its SCF unconverged, 4 runs (spin-polarised): from 5.2 min (20 atoms, 336 k-points) to 25 min (20 atoms, 360 k-points) on 16 vCPUs, summing to 58 min.", "r²SCAN relaxation, with its SCF unconverged (20 atoms, 360 k-points, spin-polarised): 17 min on 16 vCPUs (Intel Xeon).", "r²SCAN single point with band energies, 2 runs (20 atoms, 360 k-points, spin-polarised): 18 min (bands at 45 k-points) and 23 min (bands at 256 k-points) on 32 vCPUs (Intel Xeon).", "r²SCAN single point with density of states (20 atoms, 72 k-points, 576-point k-mesh for the density of states, spin-polarised): 6.3 min on 16 vCPUs (Intel Xeon).", "r²SCAN+SOC single point with density of states (20 atoms, 72 k-points, 576-point k-mesh for the density of states): 19 min on 16 vCPUs (Intel Xeon).", "Together these used 272 vCPU-hours."]}}